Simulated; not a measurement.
{"formula": "Sr2Ca2As2O", "space_group": "I4/mmm", "property": "Seebeck coefficient against doping and temperature", "of": {"carriers": "holes"}, "method": {"name": "Boltzmann equation at a constant relaxation time, on r²SCAN's bands with spin–orbit coupling and without rVV10", "program": "The DFT code and BoltzTraP2 26.3.1", "known_error": "In our only tests with gaps over 1 eV in r²SCAN, on three oxides and TiCoSb, whose gaps reach 2.2 eV, it fell short of all 14 measured coefficients, typically by a third. Our checks add no k-points between the lines that a note describes, so a value can occasionally be off by several times what they show, above all where many bands cross near an edge, as in a supercell."}, "notes": ["Each mass is that of one parabolic band with as many holes and the same conductivity or Seebeck coefficient.", "While one sign of carrier conducts, the coefficient depends on how the relaxation time changes with energy, and not on its length. The second set of values has scattering in proportion to the density of states, which in doped crystals missed measurements by more, nearly always falling short, and sometimes had the wrong sign.", "The highest power factor is sought among the dopings of 10¹⁷ to 10²¹ per cm³ that give the coefficient the carriers' own sign, and leave the Fermi level within 0.5 eV of the gap.", "Doping only moves the Fermi level in the static crystal's bands, which is crude at 10²¹ per cm³. Phonon drag and polarons are left out, and whether the crystal can be so doped or so heated isn't calculated.", "The remaining notes are on the crystal's structure and ground state.", "The gap in r²SCAN+rVV10 is typically 20 to 30% too narrow, by our tests."], "caution": "Some of these results are doubtful; see the notes after them.", "values": {"net_doping_per_cm3": [1e+18, 1e+19, 1e+20, 1e+21], "seebeck_coefficient_microvolt_per_K": {"300 K": [495, 298, 123, 41], "600 K": [594, 397, 210, 78], "900 K": [658, 461, 269, 113]}, "seebeck_coefficient_with_scattering_by_density_of_states_microvolt_per_K": {"300 K": [458, 260, 75, 14], "600 K": [535, 337, 147, 25], "900 K": [586, 391, 198, 44]}, "seebeck_coefficient_by_axis_microvolt_per_K": {"a": {"300 K": [492, 295, 119, 41], "600 K": [590, 393, 206, 78], "900 K": [655, 458, 267, 114]}, "c": {"300 K": [668, 465, 224, 45], "600 K": [678, 478, 272, 83], "900 K": [701, 504, 303, 107]}}, "conductivity_over_relaxation_time_1e18_per_ohm_m_s": {"300 K": [0.053, 0.52, 4.4, 27], "600 K": [0.04, 0.4, 3.7, 25], "900 K": [0.033, 0.32, 3.1, 23]}, "conductivity_over_relaxation_time_by_axis_1e18_per_ohm_m_s": {"a": {"300 K": [0.079, 0.77, 6.4, 37], "600 K": [0.058, 0.57, 5.2, 35], "900 K": [0.046, 0.46, 4.3, 32]}, "c": {"300 K": [0.0026, 0.028, 0.5, 6.8], "600 K": [0.0055, 0.056, 0.62, 6.5], "900 K": [0.006, 0.06, 0.61, 5.6]}}, "undoped_seebeck_coefficient_microvolt_per_K": {"900 K": -335}, "undoped_seebeck_coefficient_with_scattering_by_density_of_states_microvolt_per_K": {"900 K": -720}, "undoped_seebeck_coefficient_by_axis_microvolt_per_K": {"a": {"900 K": -323}, "c": {"900 K": -466}}, "undoped_conductivity_over_relaxation_time_1e18_per_ohm_m_s": {"900 K": 0.0013}, "undoped_conductivity_over_relaxation_time_by_axis_1e18_per_ohm_m_s": {"a": {"900 K": 0.0018}, "c": {"900 K": 0.00033}}, "undoped_carriers_of_each_sign_per_cm3": {"900 K": 1.1e+16}, "fermi_level_below_the_valence_band_top_eV": {"300 K": [-0.1, -0.03, 0.05, 0.24], "600 K": [-0.24, -0.12, 0.01, 0.22], "900 K": [-0.42, -0.24, -0.05, 0.2]}, "conductivity_mass_in_electron_masses": {"300 K": [0.53, 0.54, 0.63, 1.0], "600 K": [0.7, 0.71, 0.77, 1.1], "900 K": [0.87, 0.87, 0.91, 1.2]}, "seebeck_mass_in_electron_masses": {"300 K": [1.0, 1.0, 1.0, 1.4], "600 K": [1.1, 1.1, 1.1, 1.4], "900 K": [1.2, 1.2, 1.2, 1.4]}, "highest_power_factor_over_relaxation_time_1e10_W_per_m_K2_s": {"300 K": 7.0, "600 K": 18, "900 K": 31}, "doping_at_that_power_factor_per_cm3": {"300 K": 6e+19, "600 K": 3e+20, "900 K": 5e+20}, "seebeck_coefficient_at_that_power_factor_microvolt_per_K": {"300 K": 158, "600 K": 134, "900 K": 148}, "gap_of_these_bands_eV": 1.38}, "structure": {"cell": {"a": 4.6, "c": 16.058}, "sites": [["Sr", "4e", 0, 0, 0.1702], ["Ca", "4c", 0, 0.5, 0], ["As", "4e", 0, 0, 0.3682], ["O", "2a", 0, 0, 0]], "relaxed_in": "r²SCAN+rVV10", "starting_structure": "a calculated one, made by putting other elements into a structure from the Materials Project or the Crystallography Open Database and relaxing it with the learned potential PET-OMat"}, "ground_state": {"method": "r²SCAN+rVV10", "program": "dft", "energy_above_hull_meV_per_atom": 0, "magnetic_order": "none"}, "notes_on_the_results": {"notes": ["The bands have a gap of 1.38 eV, against a gap of 1.46 eV without spin–orbit coupling.", "Within 0.3 eV of their top, the valence bands have maxima at Γ (one valley), at Γ (one valley, 0.05 eV lower) and at Γ (one valley, 0.28 eV lower).", "The sums count the calculated bands' states within 1.2 eV of the band edges, with BoltzTraP2's limit on the Fermi function's argument (fd._FD_XMAX) set to 60. For the second set, our script finds the mean squared velocity at each energy in bins of 0.005 meV, on up to eight randomly shifted k-meshes.", "BoltzTraP2 interpolated the bands from 200 k-points that symmetry leaves distinct, and misses further points near the edges by about 1 meV. The crystal's lattice planes lie up to 8.0 Å apart, so each k-point near a band edge was put on a line of 12 across the zone, at right angles to those planes. As a check, the sums were repeated with lines of half as many, and with a Fourier series that is smoother from one line to the next, each time with other random shifts. That changes the given tables of Seebeck coefficients and conductivities by 1% or less, with a coefficient's size taken as at least 86 μV/K and at most 500.", "The undoped values hang on the gap, and the coefficient above all on the assumption that electrons and holes have the same relaxation time. At 900 K they hold only for a perfect crystal, since a real one's defects can outnumber so few carriers. At 300 and 600 K so few carriers cross the gap that they aren't given.", "The values without an axis are for grains of all orientations side by side. It can conduct under 5% as well along c as it does at best, so the coefficient there is of little use, and a few carriers of the other sign can set it."]}, "run_times": {"this_property": ["r²SCAN single point, 2 runs (7 atoms): 7 s (75 k-points) and 9 s (243 k-points) on 4 vCPUs (AMD EPYC).", "r²SCAN single point with band energies, 6 runs (7 atoms, 75 k-points): from 5 s (bands at 6 k-points) to 16 s (bands at 55 k-points) on 4 vCPUs (AMD EPYC), summing to 50 s.", "r²SCAN+SOC single point with band energies, 3 runs (7 atoms, 75 k-points): from 7 s (bands at 30 k-points) to 12 s (bands at 43 k-points) on 16 vCPUs (AMD EPYC), summing to 30 s.", "r²SCAN+SOC single point with band energies (7 atoms, 75 k-points, bands at 120 k-points): 75 s on 4 vCPUs (Intel Xeon).", "BoltzTraP2, band interpolation and Boltzmann transport, 3 runs (7 atoms, 8 bands): from 29 s to 32 s (both of those: 200 irreducible k-points) on 4 vCPUs (AMD EPYC), summing to 92 s.", "BoltzTraP2, band interpolation and search for valleys (7 atoms, 8 bands, 86 irreducible k-points): 2 s on 4 vCPUs (Intel Xeon).", "Together these used 24 vCPU-minutes."]}}